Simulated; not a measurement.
{"formula": "Cs2CdI2Cl2", "space_group": "I4/mmm", "property": "band gap", "method": {"name": "HSE06, without phonons or spin–orbit coupling, but for the values that name the coupling", "program": "dft", "known_error": "In our tests on 31 oxides and halides of Zn, Cd, Ga, In, Ge, Sn or Sb, HSE06's gap was nearly always narrower than the measured one, by 0.55 eV on average."}, "notes": ["The change that spin–orbit coupling makes to the gap is from HSE06 made self-consistent with it.", "Coordinates of k are in the reciprocal axes of the conventional cell."], "structure": {"cell": {"a": 5.416, "c": 18.106}, "sites": [["Cs", "4e", 0, 0, 0.3726], ["Cd", "2a", 0, 0, 0], ["I", "4e", 0, 0, 0.1605], ["Cl", "4c", 0, 0.5, 0]], "relaxed_in": "r²SCAN+rVV10", "starting_structure": "a calculated one, made by putting other elements into a structure from the Materials Project or the Crystallography Open Database and relaxing it with the learned potential PET-OMat"}, "values": {"band_gap_eV": 3.41, "gap_type": "direct", "valence_top_at": "Γ", "conduction_bottom_at": "Γ", "least_direct_gap_eV": 3.41, "band_gap_with_spin_orbit_eV": 3.09, "least_direct_gap_with_spin_orbit_eV": 3.09}, "ground_state": {"method": "r²SCAN+rVV10", "program": "dft", "energy_above_hull_meV_per_atom": 0, "band_gap_eV": 2.82, "band_gap_with_spin_orbit_eV": 2.53, "magnetic_order": "none"}, "notes_on_the_results": {"notes": ["The valence bands are as high at the zone-boundary point k = (0.5, 0.5, 0), to within 0.01 eV."]}, "run_times": {"this_property": ["HSE06 single point with band energies, 2 runs (7 atoms): 7 s (3×3×3 k-mesh, bands at 1 k-point) and 30 s (75 k-points, bands at 5 k-points) on 16 vCPUs (AMD EPYC).", "HSE06+SOC single point with band energies (7 atoms, 3×3×3 k-mesh, bands at 1 k-point): 41 s on 16 vCPUs (AMD EPYC).", "Together these used 21 vCPU-minutes."]}}